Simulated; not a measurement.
{"series": "Adatoms on one layer of pseudomorphic Pd on Cu(111)", "what_changes": "the adatom", "about": "These values are gathered from the members' own records, and the series may have further members that aren't given here. A pair of members is compared in the methods that have both. The methods disagree on it if two put it in opposite orders, each by more than any stated margin, and it's otherwise too close to tell if one is within that margin. Signs are counted likewise. A percentage is null where the mean size is within the margin. Agreement between methods doesn't show that they're right.", "quantities": [{"quantity": "barrier for hopping, in the easiest direction, in eV", "methods_and_checks": ["Plane-wave PAW in the DFT code. Sites and paths were searched on a learned potential that was corrected to each member's first method, and were converged in every semilocal one, while any hybrid's values are single points. A barrier for hopping is the highest saddle on the lowest route that was found from the adatom's lowest site to a copy of it, less that site's energy. On flat faces, mostly of metals, r²SCAN+rVV10's barriers have a median error of 26% against 87 measurements, which misses our mark of 20%. No strained, capped, alloyed or partly covered metal was among them."], "members": [{"member": "Co", "note": "Its own record lists a doubt, and the adatom is only metastable on the surface. A rearranged structure has an adsorption energy of -3.61 eV in r²SCAN+rVV10.", "r²SCAN+rVV10": 0.186, "PBEsol": 0.258, "RPBE": 0.122}, {"member": "Cu", "note": "Its own record lists a doubt, and the adatom is only metastable on the surface. A rearranged structure has an adsorption energy of -3.48 eV in r²SCAN+rVV10.", "r²SCAN+rVV10": 0.24, "PBEsol": 0.075, "RPBE": 0.047}, {"member": "Pd", "note": "Its own record lists a doubt, and the adatom is only metastable on the surface. A rearranged structure has an adsorption energy of -3.59 eV in r²SCAN+rVV10.", "r²SCAN+rVV10": 0.199, "PBEsol": 0.095, "RPBE": 0.056}], "agreement": {"margin": 0.02, "all methods": {"on_each_member's_sign": {"agree": 3, "disagree": 0}, "on_each_pair's_order": {"agree": 0, "disagree": 1, "too_close_to_tell": 2}}, "PBEsol against r²SCAN+rVV10": {"on_each_member's_sign": {"agree": 3, "disagree": 0}, "on_each_pair's_order": {"agree": 0, "disagree": 1, "too_close_to_tell": 2}, "mean_difference": -0.0657, "mean_absolute_difference_as_percent_of_the_mean_size": 54.6, "mean_absolute_difference_in_changes_between_members_as_percent_of_their_mean_size": 438.9}, "RPBE against r²SCAN+rVV10": {"on_each_member's_sign": {"agree": 3, "disagree": 0}, "on_each_pair's_order": {"agree": 0, "disagree": 1, "too_close_to_tell": 2}, "mean_difference": -0.133, "mean_absolute_difference_as_percent_of_the_mean_size": 64.0, "mean_absolute_difference_in_changes_between_members_as_percent_of_their_mean_size": 238.9}}}, {"quantity": "barrier for exchange with a surface atom, in eV", "methods_and_checks": ["Plane-wave PAW in the DFT code. Sites and paths were searched on a learned potential that was corrected to each member's first method, and were converged in every semilocal one, while any hybrid's values are single points. In an exchange the adatom takes a surface atom's place, and that atom becomes the adatom. On flat faces, mostly of metals, r²SCAN+rVV10's barriers have a median error of 26% against 87 measurements, which misses our mark of 20%. No strained, capped, alloyed or partly covered metal was among them."], "members": [{"member": "Co", "note": "Its own record lists a doubt, and the adatom is only metastable on the surface. A rearranged structure has an adsorption energy of -3.61 eV in r²SCAN+rVV10.", "r²SCAN+rVV10": 0.694}, {"member": "Cu", "note": "Its own record lists a doubt, and the adatom is only metastable on the surface. A rearranged structure has an adsorption energy of -3.48 eV in r²SCAN+rVV10.", "r²SCAN+rVV10": 0.904}, {"member": "Pd", "note": "Its own record lists a doubt, and the adatom is only metastable on the surface. A rearranged structure has an adsorption energy of -3.59 eV in r²SCAN+rVV10.", "r²SCAN+rVV10": 0.876}]}, {"quantity": "adsorption energy, in eV", "methods_and_checks": ["Plane-wave PAW in the DFT code. Sites and paths were searched on a learned potential that was corrected to each member's first method, and were converged in every semilocal one, while any hybrid's values are single points. An adsorption energy is from the clean slab and the free atom, and is negative where the atom binds. Against 26 measured adsorption energies of metal atoms, nearly all on metals, r²SCAN+rVV10's median error is 26% (0.53 eV; always guessing the measured median gives 15%), and it binds too strongly in 21. That misses our mark of 10%."], "members": [{"member": "Co", "note": "Its own record lists a doubt, and the adatom is only metastable on the surface. A rearranged structure has an adsorption energy of -3.61 eV in r²SCAN+rVV10.", "r²SCAN+rVV10": -3.438, "PBEsol": -3.641, "RPBE": -2.467}, {"member": "Cu", "note": "Its own record lists a doubt, and the adatom is only metastable on the surface. A rearranged structure has an adsorption energy of -3.48 eV in r²SCAN+rVV10.", "r²SCAN+rVV10": -3.236, "PBEsol": -2.986, "RPBE": -2.125}, {"member": "Mo", "note": "Its own record lists a doubt, and the adatom is only metastable on the surface. A rearranged structure has an adsorption energy of -4.71 eV in r²SCAN+rVV10.", "r²SCAN+rVV10": -3.192, "PBEsol": -3.719, "RPBE": -2.448}, {"member": "Ru", "note": "Its own record lists a doubt, and the adatom is only metastable on the surface. A rearranged structure has an adsorption energy of -4.74 eV in r²SCAN+rVV10.", "r²SCAN+rVV10": -3.833, "PBEsol": -4.198, "RPBE": -2.832}, {"member": "Pd", "note": "Its own record lists a doubt, and the adatom is only metastable on the surface. A rearranged structure has an adsorption energy of -3.59 eV in r²SCAN+rVV10.", "r²SCAN+rVV10": -3.226, "PBEsol": -3.032, "RPBE": -1.999}], "agreement": {"margin": 0.02, "all methods": {"on_each_member's_sign": {"agree": 5, "disagree": 0}, "on_each_pair's_order": {"agree": 6, "disagree": 4}}, "PBEsol against r²SCAN+rVV10": {"on_each_member's_sign": {"agree": 5, "disagree": 0}, "on_each_pair's_order": {"agree": 6, "disagree": 3, "too_close_to_tell": 1}, "mean_difference": -0.13, "mean_absolute_difference_as_percent_of_the_mean_size": 9.1, "mean_absolute_difference_in_changes_between_members_as_percent_of_their_mean_size": 141.4}, "RPBE against r²SCAN+rVV10": {"on_each_member's_sign": {"agree": 5, "disagree": 0}, "on_each_pair's_order": {"agree": 6, "disagree": 2, "too_close_to_tell": 2}, "mean_difference": 1.01, "mean_absolute_difference_as_percent_of_the_mean_size": 29.9, "mean_absolute_difference_in_changes_between_members_as_percent_of_their_mean_size": 74.0}}}]}